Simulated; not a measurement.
{"material": "amorphous SiO₂/largely crystalline HfO₂ with an oxide layer of 50% Dy and 50% Ge", "family": "dipole layers between amorphous silica and largely crystalline hafnia", "design": {"dopant": "Ge", "codopant": "Dy", "share": 50}, "added_cations_1e14_per_cm2": {"Dy": 3.63, "Ge": 3.63}, "method": "Learned potentials made this structure. NEP89 quenched the two films, and PET-MAD relaxed them, and then, with every mass set to 25 u, melted the middle of the stack at 5000 K, held it at 3200 K for 4.5 ps, cooled it to 1400 K in 9 ps and then to 100 K, and relaxed it. r²SCAN in our DFT code at 500 eV (PAW, Γ point, dipole correction) then relaxed it for up to 12 steps, towards 0.12 eV/Å. Atoms tagged 0 stayed where the potentials put them, and those tagged 2 moved as one body. The undoped stacks' and crystalline oxides' values were calculated beforehand in our DFT code, with the same PAW files. A threshold shift is the vacuum step of a blank, which is the same stack with a layer of HfO₂, less this stack's. The learned potential is poor for open 4f shells, so it melted Y in place of Dy, and only the DFT relaxation tells the two apart. There Dy is trivalent, with its 4f electrons held in the core, so their levels are left out of the gap.", "check_against_measurements": "This method missed its check: for six elements, differences between mean shifts were 0.32 V off, where 0.25 was allowed and predicting no change gives 0.44. That supports a large change's direction, and not its size. The other quantities are unchecked. Measured with Dy alone, in other stacks: about −0.25 V from a 1 nm cap, of which an unknown share reached the interface (Van Elshocht et al., Journal of Vacuum Science and Technology B 27, 209, 2009). No measured shift was compared for Ge.", "limits": "There is no silicon channel, gate metal or fixed charge, and the layer was put at the interface by hand. The potentials have no explicit long-range electrostatics. PET-MAD's energies favour large dipoles more than r²SCAN's do, so it probably exaggerates differences between layers. The slab's free faces can set its gap. The melt's height is fixed by an assumed volume for each oxide, which the added thickness mostly repeats.", "note": "This is one small glass. Its step scatters from glass to glass by 0.6 to 1.2 V, depending on the layer, so only the mean of many is a prediction. A state's shares are as our DFT code divides it among the atoms, and another division would give other shares.", "caution": "Some of these results are doubtful; see the notes after them.", "zero_of_the_shifts": "The blank only adds HfO₂ to HfO₂, which should shift nothing, yet its vacuum step lies 0.26 ± 0.05 V from that of the stack with no layer, for an unknown cause. So the zero of these shifts is unsure by about that much, and those from the blank were mostly more negative than the measured ones. This layer's mean shift is negative from the blank and positive from the stack with no layer, so the calculation doesn't show which way it moves a threshold.", "threshold_shift_of_all_cells_V": {"mean": -0.188, "standard_error": 0.068, "cells": 127, "mean_from_the_stack_with_no_layer": 0.074}, "r2SCAN": {"vacuum_step_hafnia_less_silica_eV": -1.088, "slab_gap_eV": 4.166, "highest_filled_state_shares": {"O": 0.96, "Si": 0.0, "Hf": 0.01, "Ge": 0.02, "Dy": 0.01}, "lowest_empty_state_shares": {"O": 0.6, "Si": 0.02, "Hf": 0.22, "Ge": 0.13, "Dy": 0.04}, "threshold_shift_V": -0.836, "largest_force_left_eV_per_angstrom": 0.116, "dopants": {"Dy": {"effective_coordination_number": 4.85, "oxygen_bond_angstrom": 2.233, "share_of_its_oxygens_on_Si": 0.22, "share_of_its_oxygens_on_Hf": 0.61}, "Ge": {"effective_coordination_number": 3.91, "oxygen_bond_angstrom": 1.751, "share_of_its_oxygens_on_Si": 0.14, "share_of_its_oxygens_on_Hf": 0.57}}, "Si_O_Si_bridges": 45, "oxygens_on_one_Si": 6, "O_O_bonds": 0}, "structure_from_the_learned_potentials": {"cell_angstrom": [10.5, 10.5, 29.0], "elements": "O O O O O Si O Si O O O O Si O Si O Si O Si O O O O Si O Si Si Si O Si O O O Si O Si Si O Si Si O O Si O O Si O Si O O O O O O O Si Si O O O O Si O O O O O O Si O O Si O O O O Hf O Hf Hf Hf Hf O O O O O O O Hf O O O O O O Hf O Hf Hf O O O O O O Hf O O O O Hf O Hf O O O Hf O Hf O O O O Hf O O O O O Hf Hf Hf O O Hf Hf O O Hf O Hf Hf Hf Ge O O O Ge O Dy O Dy O O Dy Ge O O O Ge O O Dy O O", "tags": "1110100010101001100111111110100100011111110100100011001110100000010000101121112222212122212111212212111121221121212122222211221222121111121121121111111111111111111111", "positions_angstrom": [[3.529, 1.928, 9.708], [2.855, 7.547, 9.753], [6.862, 4.54, 10.95], [7.817, 4.798, 7.946], [6.149, 8.428, 15.501], [1.522, 1.25, 6.195], [5.402, 3.393, 7.689], [4.64, 0.647, 6.326], [6.254, 2.194, 9.785], [2.52, 8.545, 5.375], [3.606, 4.444, 9.682], [1.077, 5.396, 6.676], [4.982, 1.251, 9.45], [9.558, 6.74, 7.907], [8.636, 4.002, 6.79], [9.389, 1.112, 9.264], [1.596, 10.339, 11.18], [3.071, 0.876, 6.081], [10.462, 2.067, 8.548], [2.869, 0.339, 12.046], [4.075, 8.522, 11.932], [7.618, 6.708, 9.791], [5.868, 2.619, 12.344], [9.929, 5.615, 11.495], [0.435, 0.986, 11.262], [9.81, 8.674, 12.091], [6.856, 2.91, 11.129], [1.106, 8.886, 6.092], [0.892, 9.054, 11.893], [4.436, 5.568, 5.694], [0.708, 10.421, 5.632], [1.012, 2.957, 9.565], [4.964, 9.688, 5.693], [10.241, 6.297, 6.488], [1.336, 2.779, 5.59], [4.344, 10.17, 11.922], [3.825, 7.168, 10.983], [5.086, 0.014, 10.532], [2.357, 4.86, 12.496], [9.328, 0.908, 10.893], [5.239, 6.616, 10.504], [9.626, 5.097, 9.978], [2.011, 4.146, 6.222], [8.93, 9.891, 11.38], [1.316, 8.785, 7.719], [4.153, 4.334, 8.174], [2.542, 3.474, 11.686], [5.995, 3.208, 6.165], [0.04, 7.7, 5.71], [4.352, 5.691, 7.315], [9.669, 7.217, 11.423], [9.382, 2.508, 16.748], [7.597, 3.036, 6.059], [9.241, 5.176, 5.82], [2.262, 9.976, 9.704], [2.554, 3.172, 10.091], [6.708, 6.19, 11.06], [9.753, 3.099, 7.531], [9.335, 8.467, 13.641], [5.626, 4.54, 5.3], [3.855, 8.33, 7.614], [4.02, 8.399, 5.984], [4.667, 7.1, 5.248], [5.421, 1.825, 5.561], [1.115, 1.322, 7.74], [8.314, 2.087, 11.396], [2.792, 3.655, 7.575], [5.012, 0.698, 7.91], [2.661, 8.774, 8.636], [3.067, 4.83, 5.18], [3.294, 6.158, 12.138], [8.626, 5.834, 8.876], [2.072, 8.218, 19.89], [7.482, 0.528, 18.067], [2.213, 1.987, 23.819], [4.085, 5.479, 18.112], [2.353, 6.737, 18.427], [3.685, 2.719, 18.533], [7.463, 8.385, 23.392], [2.211, 5.798, 22.296], [0.463, 8.386, 23.394], [0.463, 3.134, 23.394], [7.463, 6.912, 22.004], [2.052, 5.23, 16.646], [0.462, 9.636, 21.81], [8.076, 2.742, 14.37], [0.463, 1.663, 22.004], [5.714, 7.24, 23.818], [0.463, 4.386, 21.811], [4.113, 4.369, 19.694], [9.211, 9.679, 23.765], [1.992, 2.223, 16.293], [1.054, 2.751, 18.674], [9.137, 8.391, 19.25], [9.212, 1.987, 23.818], [6.024, 3.504, 18.591], [3.963, 8.384, 23.395], [7.462, 1.662, 22.004], [7.717, 7.503, 14.431], [5.712, 5.798, 22.296], [7.518, 5.836, 18.045], [8.862, 3.128, 19.748], [7.719, 5.585, 14.882], [6.951, 6.93, 12.518], [2.212, 7.238, 23.82], [7.416, 0.412, 15.338], [5.712, 0.549, 22.293], [9.212, 7.238, 23.819], [3.942, 7.937, 18.278], [9.199, 5.704, 20.159], [3.96, 4.384, 21.813], [9.298, 6.831, 17.969], [7.462, 9.635, 21.808], [6.2, 10.204, 16.918], [3.961, 9.634, 21.811], [5.713, 5.488, 20.246], [2.21, 9.68, 23.768], [2.212, 0.549, 22.294], [0.463, 6.913, 22.005], [9.213, 0.55, 22.293], [5.712, 1.989, 23.819], [5.712, 4.43, 23.77], [4.008, 0.035, 17.892], [9.351, 0.226, 20.217], [7.462, 3.134, 23.394], [3.963, 1.662, 22.005], [4.706, 3.871, 15.878], [3.962, 6.911, 22.008], [7.46, 4.385, 21.811], [2.21, 4.429, 23.771], [7.5, 4.544, 19.63], [9.213, 5.799, 22.295], [7.59, 9.837, 19.638], [8.903, 7.715, 16.187], [5.373, 1.519, 16.366], [2.233, 1.224, 17.965], [0.055, 4.034, 19.774], [9.212, 4.428, 23.767], [2.247, 5.338, 20.01], [3.876, 9.507, 19.619], [5.713, 9.68, 23.767], [0.42, 9.437, 19.587], [0.585, 3.598, 16.636], [3.963, 3.134, 23.395], [8.884, 1.449, 15.484], [2.693, 4.528, 14.031], [10.159, 0.466, 14.942], [5.056, 10.366, 13.361], [3.392, 5.038, 15.552], [4.35, 6.484, 15.441], [5.959, 1.771, 14.21], [2.248, 8.745, 15.035], [0.333, 9.11, 15.798], [0.899, 5.389, 12.084], [2.263, 0.318, 20.031], [5.663, 6.854, 17.35], [8.805, 4.376, 14.214], [6.477, 8.68, 18.286], [0.785, 10.311, 17.806], [10.393, 5.061, 18.01], [4.976, 2.891, 17.327], [10.356, 4.379, 14.937], [8.952, 4.84, 12.532], [4.053, 8.302, 14.283], [5.664, 10.463, 20.211], [0.703, 7.653, 17.704]]}, "structure_after_r2SCAN": {"cell_angstrom": [10.5, 10.5, 29.0], "elements": "O O O O O Si O Si O O O O Si O Si O Si O Si O O O O Si O Si Si Si O Si O O O Si O Si Si O Si Si O O Si O O Si O Si O O O O O O O Si Si O O O O Si O O O O O O Si O O Si O O O O Hf O Hf Hf Hf Hf O O O O O O O Hf O O O O O O Hf O Hf Hf O O O O O O Hf O O O O Hf O Hf O O O Hf O Hf O O O O Hf O O O O O Hf Hf Hf O O Hf Hf O O Hf O Hf Hf Hf Ge O O O Ge O Dy O Dy O O Dy Ge O O O Ge O O Dy O O", "tags": "1110100010101001100111111110100100011111110100100011001110100000010000101121112222212122212111212212111121221121212122222211221222121111121121121111111111111111111111", "positions_angstrom": [[3.528, 1.897, 9.675], [2.798, 7.482, 9.696], [6.86, 4.459, 10.876], [7.817, 4.798, 7.946], [6.203, 8.084, 15.314], [1.522, 1.25, 6.195], [5.402, 3.393, 7.689], [4.64, 0.647, 6.326], [6.272, 2.123, 9.739], [2.52, 8.545, 5.375], [3.592, 4.426, 9.675], [1.077, 5.396, 6.676], [4.976, 1.21, 9.447], [9.558, 6.74, 7.907], [8.636, 4.002, 6.79], [9.415, 1.07, 9.245], [1.605, 10.297, 11.189], [3.071, 0.876, 6.081], [10.462, 2.067, 8.548], [2.884, 0.255, 12.061], [4.061, 8.421, 11.811], [7.594, 6.681, 9.775], [5.862, 2.534, 12.284], [9.953, 5.558, 11.427], [0.446, 0.942, 11.257], [9.821, 8.587, 12.02], [6.857, 2.835, 11.085], [1.106, 8.886, 6.092], [0.896, 8.993, 11.852], [4.436, 5.568, 5.694], [0.708, 10.421, 5.632], [1.0, 2.948, 9.554], [4.964, 9.688, 5.693], [10.241, 6.297, 6.488], [1.336, 2.779, 5.59], [4.34, 10.056, 11.883], [3.792, 7.07, 10.892], [5.068, -0.039, 10.503], [2.362, 4.77, 12.435], [9.344, 0.85, 10.869], [5.195, 6.506, 10.393], [9.618, 5.035, 9.922], [2.011, 4.146, 6.222], [8.942, 9.832, 11.357], [1.316, 8.785, 7.719], [4.153, 4.334, 8.174], [2.534, 3.387, 11.633], [5.995, 3.208, 6.165], [0.04, 7.7, 5.71], [4.352, 5.691, 7.315], [9.703, 7.16, 11.281], [9.489, 2.111, 16.512], [7.597, 3.036, 6.059], [9.241, 5.176, 5.82], [2.288, 9.954, 9.713], [2.552, 3.134, 10.043], [6.656, 6.09, 10.983], [9.753, 3.099, 7.531], [9.355, 8.241, 13.54], [5.626, 4.54, 5.3], [3.855, 8.33, 7.614], [4.02, 8.399, 5.984], [4.667, 7.1, 5.248], [5.421, 1.825, 5.561], [1.115, 1.322, 7.74], [8.324, 2.032, 11.348], [2.792, 3.655, 7.575], [5.012, 0.698, 7.91], [2.661, 8.774, 8.636], [3.067, 4.83, 5.18], [3.314, 6.086, 12.112], [8.626, 5.834, 8.876], [2.14, 7.761, 19.667], [7.559, 0.105, 17.845], [2.282, 1.48, 23.569], [4.186, 5.0, 17.838], [2.434, 6.297, 18.216], [3.752, 2.257, 18.327], [7.532, 7.878, 23.142], [2.28, 5.291, 22.046], [0.531, 7.879, 23.144], [0.532, 2.627, 23.144], [7.532, 6.404, 21.754], [2.126, 4.845, 16.487], [0.531, 9.129, 21.559], [8.157, 2.45, 14.172], [0.532, 1.156, 21.754], [5.782, 6.733, 23.568], [0.532, 3.879, 21.561], [4.184, 3.917, 19.455], [9.279, 9.172, 23.515], [2.1, 1.819, 16.052], [1.138, 2.298, 18.421], [9.2, 7.923, 19.042], [9.28, 1.48, 23.568], [6.105, 3.039, 18.352], [4.032, 7.877, 23.145], [7.53, 1.155, 21.754], [7.764, 7.199, 14.311], [5.781, 5.291, 22.046], [7.61, 5.383, 17.819], [8.932, 2.655, 19.488], [7.694, 5.266, 14.766], [6.866, 6.786, 12.449], [2.281, 6.731, 23.57], [7.486, 0.103, 15.12], [5.78, 0.042, 22.043], [9.281, 6.731, 23.569], [4.059, 7.449, 18.124], [9.269, 5.221, 19.918], [4.029, 3.877, 21.563], [9.386, 6.381, 17.761], [7.531, 9.128, 21.558], [6.266, 9.81, 16.693], [4.029, 9.127, 21.56], [5.784, 5.028, 19.992], [2.279, 9.172, 23.518], [2.28, 0.042, 22.044], [0.532, 6.406, 21.755], [9.281, 0.043, 22.043], [5.781, 1.482, 23.568], [5.78, 3.923, 23.52], [4.045, -0.442, 17.648], [9.437, -0.246, 19.965], [7.531, 2.627, 23.144], [4.031, 1.155, 21.755], [4.752, 3.423, 15.631], [4.031, 6.404, 21.758], [7.529, 3.878, 21.561], [2.278, 3.922, 23.521], [7.57, 4.07, 19.384], [9.281, 5.292, 22.045], [7.664, 9.388, 19.39], [8.976, 7.338, 16.017], [5.385, 1.09, 16.18], [2.298, 0.77, 17.7], [0.116, 3.549, 19.529], [9.281, 3.921, 23.517], [2.343, 4.886, 19.769], [3.941, 9.056, 19.386], [5.782, 9.173, 23.517], [0.491, 8.972, 19.33], [0.69, 3.196, 16.403], [4.031, 2.627, 23.145], [8.974, 1.093, 15.225], [2.69, 4.359, 13.936], [10.25, 0.111, 14.679], [5.113, 10.166, 13.287], [3.503, 4.688, 15.434], [4.466, 6.115, 15.281], [6.014, 1.539, 14.097], [2.34, 8.334, 14.879], [0.397, 8.726, 15.579], [0.932, 5.346, 11.995], [2.314, -0.147, 19.776], [5.778, 6.423, 17.145], [8.835, 4.11, 14.094], [6.573, 8.254, 18.038], [0.84, 9.877, 17.54], [10.477, 4.61, 17.79], [5.019, 2.476, 17.113], [10.402, 4.085, 14.775], [8.98, 4.801, 12.475], [4.146, 7.924, 14.09], [5.728, 10.009, 19.962], [0.774, 7.231, 17.515]]}, "notes_on_the_results": {"known_limit": "Where our DFT code holds a lanthanide's 4f shell in the core, it uses pslibrary's PAW files with an added f projector. That projector was set by agreement with VASP, so a repeat in VASP isn't wholly independent. "}, "run_times": ["melt and quench of 2 cells with the learned potential PET-MAD, 64 runs (166 atoms): 1,964 to 5,375 s each on 4 vCPUs (AMD EPYC, Intel Xeon).", "r²SCAN relaxation in our DFT code, 128 runs (166 atoms): 105 to 1,311 s each on 16 vCPUs (AMD EPYC, Intel Xeon).", "HSE06 single point in our DFT code, 4 runs (166 atoms): 472 to 553 s each on 16 vCPUs (AMD EPYC)."]}